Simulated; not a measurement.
{"formula": "Ni3Zn5", "space_group": "Cmmm", "property": "optical response and colour of a metal", "method": {"name": "r²SCAN", "program": "dft", "known_error": "In our tests on 21 metals, its reflectance near 633 nm missed the measured one by 4 percentage points in the median, but by 19 to 28 in copper, TiN and AuAl₂, and in an earlier test by 38 in VN."}, "notes": ["The spectrum is that of independent particles, without local fields or spin–orbit coupling. The free electrons' damping isn't calculated, but taken as 0.1 eV. The transitions between bands are smeared by 0.1 eV, and their lifetimes, which would smooth peaks and dips, are left out.", "A reflectance is a flat surface's at normal incidence, and the colour is that of its mirror reflection in daylight. They and ε are means over polarisations. The film is free-standing and has that mean ε, and the sunlight is AM1.5G. The sphere is far smaller than the wavelength, and a value for a range is a mean over photon energy. The dip is the lowest clear local minimum from 390 to 750 nm, and its place is only rough.", "The lowest plasmon is taken as the first energy at which ε₁ rises through zero with an ε₂ under 2, or under 5 if that zero is sharp. The strongest peak of energy loss can lie far higher. Over 8 eV ε₁ often grazes zero, so the plasmon can be many eV wide, and another zero could have counted. Its energy hasn't been tested against measurement."], "caution": "The crystal's structure or ground state is in some doubt; see the notes after the results.", "structure": {"cell": {"a": 7.11, "b": 7.216, "c": 3.772}, "sites": [["Ni", "2a", 0, 0, 0], ["Ni", "4h", 0.271, 0, 0.5], ["Zn", "2b", 0.5, 0, 0], ["Zn", "4e", 0.25, 0.25, 0], ["Zn", "4j", 0, 0.2234, 0.5]], "relaxed_in": "r²SCAN", "starting_structure": "a calculated one from the Alexandria database"}, "values": {"unscreened_plasma_energy_of_free_electrons_eV": 5.51, "least_unscreened_plasma_energy_over_polarisations_eV": 4.7, "polarisation_of_plasmon_and_onset": "along b", "lowest_plasmon_eV": 13.76, "interband_onset_eV": null, "reflectance_percent": {"450 nm": 44, "550 nm": 43, "633 nm": 55, "650 nm": 57}, "permittivity_at_633_nm": {"ε1": -4.8, "ε2": 11}, "dip_in_reflectance": {"wavelength_nm": 510, "reflectance_percent": 41}, "interband_ε2": {"0.5 eV": 73, "0.75 eV": 34, "1 eV": 25, "1.25 eV": 19, "1.5 eV": 16, "2 eV": 10, "3 eV": 15, "5 eV": 8.7}, "plasmonic_quality_−ε1/ε2_at_633_nm": 0.43, "colour_CIELAB": {"L*": 73, "a*": 8, "b*": 2, "C*": 8}, "sunlight_absorbed_by_an_opaque_piece_percent": 37, "daylight_through_a_10_nm_film_percent": 39, "width_of_hyperbolic_range_eV": 0.0, "absorption_of_a_small_sphere_in_water_um2_per_um3": {"400 to 700 nm": 18, "700 to 1350 nm": 5.4}, "mean_interband_ε2_from_800_to_2500_nm": 29}, "ground_state": {"method": "r²SCAN", "program": "dft", "energy_above_hull_meV_per_atom": 33, "magnetic_order": "none"}, "notes_on_the_results": {"notes": ["The free electrons' plasma energy is 5.51 eV (4.7 along a, 6.4 along b and 5.3 along c). The plasmon is given for light polarised along b, where the crystal conducts best. That polarisation's ε₁ first rises through zero at 2.57 eV, but with an ε₂ of 11 that is too damped to count as a plasmon. The lowest zero that is sharp, or has little loss, is the plasmon at 13.76 eV.", "Up to 8 eV, the mean ε₂ of the transitions between bands has local peaks of 20 at 3.4 eV and 10 at 4.8 eV. For light polarised along b, the ε₂ of the transitions between bands is already over 1 at 0.3 eV, the lowest energy that is looked at, so no onset is given. A clear window, in which it stays under 1 just above the plasmon, is looked for only where the plasmon lies under 5 eV.", "At 633 nm, by axis, ε is −1.4 + 11i along a, −8.8 + 10i along b and −4.1 + 12i along c. Depending on the polarisation, it reflects 47% along a, 65% along b and 53% along c, a contrast of 18 points.", "Between 0.5 and 5 eV, a small sphere of it in water absorbs with its most prominent peak at 4.44 eV, where its cross-section for each volume is 58 μm² per μm³ and ε is −3.2 + 7.5i for the polarisation that absorbs most. The sphere's plasmon needs ε₁ near −3.5 and a small ε₂.", "From 2.05 eV to 2.57 eV, ε₁ is negative for one polarisation and positive for another, and that is the widest of several such stretches. But to count as hyperbolic it has to be larger in size than ε₂ in both, and no such range is 0.05 eV wide. Within that stretch it comes nearest at 2.24 eV, where ε is 4.2 + 9.2i along a, −4.5 + 10i along b and 0.29 + 10i along c.", "The remaining notes are on the crystal's structure and ground state.", "Another structure of this formula, one from Alexandria in space group I4/mmm, lies 9 meV per atom below the crystal."]}, "run_times": {"this_property": ["r²SCAN single point with independent-particle optics (8 atoms, 600 k-points, 150-point k-mesh for the optics, 106 bands, k·p interpolation between the k-points): 64 s on 4 vCPUs (AMD EPYC)."]}}